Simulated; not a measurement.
{"formula": "Ca3CoN3", "space_group": "Cmcm", "property": "band gap and magnetic moments under pressure", "method": {"name": "r²SCAN, from cells of slightly less and more volume with the shape and atoms relaxed, at 0 K", "program": "dft", "known_error": "In our tests of r²SCAN on nine mostly stiff crystals without moments, the gap's dE/d ln V was on average 1.0 eV from the measured one and its dE/dP 7 meV per GPa, though a soft crystal's error per GPa can be many times that, and those tests say nothing of a magnet's slopes."}, "notes": ["The remaining notes are on the crystal's structure and ground state.", "A non-collinear magnetic order, of which none was calculated, may be lower.", "r²SCAN can choose the wrong magnetic order, or give one to a crystal that really has none."], "caution": "Some of these results are doubtful; see the notes after them.", "values": {"gap_slope_with_pressure_meV_per_GPa": -3.0, "gap_slope_with_log_volume_eV": 0.27, "least_direct_gap_slope_with_log_volume_eV": 0.27, "log_moment_slope_with_log_volume": 0.31, "hydrostatic_bulk_modulus_GPa": 92.4}, "structure": {"cell": {"a": 8.505, "b": 9.931, "c": 4.972}, "sites": [["Ca", "4c", 0, 0.1074, 0.25], ["Ca", "8g", 0.2218, 0.3787, 0.25], ["Co", "4c", 0, 0.6896, 0.25], ["N", "4c", 0, 0.876, 0.25], ["N", "8g", 0.1982, 0.634, 0.25]], "relaxed_in": "r²SCAN", "starting_structure": "a calculated one from the Open Quantum Materials Database"}, "ground_state": {"method": "r²SCAN", "program": "dft", "energy_above_hull_meV_per_atom": 23, "band_gap_eV": 0.23, "magnetic_order": "antiferromagnetic"}, "notes_on_the_results": {"notes": ["With 1% less and more volume (steps of 0.01 in ln V), and the shape and atoms relaxed, in the same magnetic order, the pressure changes by +0.95 and −0.90 GPa, which is a bulk modulus of 92.4 GPa. Each 1% of volume changes a by 0.34%, b by 0.36% and c by 0.30%.", "The r²SCAN gap changes by −3 meV when squeezed and by +3 meV when stretched, so dE/d ln V is 0.27 eV and dE/dP is −3.0 meV per GPa.", "The gap stays direct, so the least direct gap has nearly the same slope.", "The integral of the spin density's size, which is 0.35 μB per atom, changes by −0.31% when squeezed and by +0.31% when stretched, so d ln m/d ln V is 0.31.", "A slope of under 1 eV in the volume is within the method's error, so even its sign is unsure.", "The remaining notes are on the crystal's structure and ground state.", "The crystal lies 23 meV per atom above another structure of this formula, one from the Materials Project in space group P6_3/m.", "Calculated moments can open a gap as narrow as this crystal's in one that is really a metal, as r²SCAN's do in TaSe₂, though a real gap may also be wider."]}, "run_times": {"this_property": ["r²SCAN relaxation in a fixed cell, 7 runs (28 atoms, 108 k-points, spin-polarised): from 35 s (1 step) to 75 s (5 steps) on 16 vCPUs (AMD EPYC), summing to 6.7 min.", "r²SCAN single point with band energies, 3 runs (28 atoms, 108 k-points, bands at 78 k-points, spin-polarised): 44 to 57 s each on 16 vCPUs (AMD EPYC), summing to 2.5 min.", "Together these used 2.4 vCPU-hours."]}}